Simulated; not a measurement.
{"formula": "CrTiGeO6", "space_group": "P4_2nm", "property": "a calculation that gave no result", "of": {"calculation": "a switching path"}, "method": {"name": "a switching path, for the crystal as relaxed in r²SCAN+U (U = 1 eV on Cr and 1.4 eV on Ti)", "program": "The DFT code for the ground state"}, "notes": ["The remaining notes are on the crystal's structure and ground state.", "r²SCAN+U can choose the wrong magnetic order, or give one to a crystal that really has none."], "structure": {"cell": {"a": 4.471, "c": 8.789}, "sites": [["Cr", "2a", 0, 0, 0], ["Ti", "2a", 0, 0, 0.3283], ["Ge", "2a", 0, 0, 0.6669], ["O", "4c", 0.1911, 0.1911, 0.8318], ["O", "4c", 0.199, 0.199, 0.5049], ["O", "4c", 0.2011, 0.2011, 0.1658]], "relaxed_in": "r²SCAN+U (U = 1 eV on Cr and 1.4 eV on Ti)", "starting_structure": "a calculated one from the Alexandria database"}, "ground_state": {"method": "r²SCAN+U", "program": "dft", "energy_above_hull_meV_per_atom": 49, "magnetic_order": "antiferromagnetic"}, "notes_on_the_results": {"notes": ["The polarisation would be the change from a reference, a non-polar structure halfway to the reversed crystal, and each one that DFT was given couldn't be relaxed, or changed too far as it relaxed. The search found only far references, which take a large shear, or a shift of over 1.2 Å for some atom or 0.56 Å as a root mean square. A real crystal may well not switch by so long a route. Of four far references that were found, DFT was given only the nearest two.", "The remaining notes are on the crystal's structure and ground state.", "In our tests on oxides of tetravalent or pentavalent Cr, so narrow a gap in r²SCAN with a U was typically a quarter of HSE06's. So it may be several times too narrow, though the only one that we could set against measurement was too wide."]}, "run_times": {"this_calculation": ["The learned potential PET-OMat, screening of polarisation-switching paths (36 atoms, 4 paths): 42 s on 4 vCPUs (AMD EPYC).", "r²SCAN+U relaxation, 9 runs (36 atoms, spin-polarised): from 18 s (48 k-points, 2 steps) to 7.0 min (75 k-points, 22 steps) on 16 vCPUs, summing to 21 min.", "r²SCAN+U single point, 4 runs (36 atoms, spin-polarised): from 25 s (108 k-points) to 42 s (243 k-points) on 16 vCPUs (AMD EPYC), summing to 2.3 min.", "r²SCAN+U relaxation, unconverged (36 atoms, 96 k-points, spin-polarised, 30 steps): 7.2 min on 16 vCPUs (Intel Xeon).", "Together these used 8.1 vCPU-hours."]}}